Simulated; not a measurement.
{"formula": "Pb2ZrTiO6", "space_group": "R3m", "property": "point defect", "of": {"defect": "Si on Ti's site"}, "method": {"name": "DD-RSH-CAM supercell at one k-point, with the atoms relaxed from where r²SCAN left them after a search in PBEsol, and corrected for its size", "program": "VASP 6.6.1, with our DFT code for the band gap and the permittivities, and pydefect 0.10.1 for the correction", "known_error": "This sort of defect wasn't checked systematically, but donors' levels deeper than 0.1 eV were 0.4 eV from measured ones on average, and anion vacancies' 0.2 eV; those tests had no relaxation in the hybrid. This method failed a later check on impurities of many sorts, though it would have passed without the cases in Ge. It missed 6 of 24 measured levels, and we allowed at most a fifth. With each missed one put at a band edge, it was off by 19% of the gap on average, and a guess of mid-gap by 28%. That leaves out 82 more, which it hadn't settled or hadn't been run for. Of the 17 in hosts other than Ge it missed 3, and was off by 14%, against that guess's 25%."}, "notes": ["Charges from +4 to −2 were calculated, in a supercell of 60 atoms whose images lie 10.0 Å apart. There, at one mean-value k-point, away from Γ, VASP relaxed 35 defect structures with PBEsol, and then, with r²SCAN, the best at each charge that the defect held. A relaxation stops, often at its first step in the second functional, once it is predicted to gain under 4 meV more in the first or 8 meV in the second, and that gain is counted. One that runs out of steps may have up to 50 meV left. The size correction (after Kumagai and Oba) uses a static permittivity of 30 to 171 by axis.", "An electron that might trap itself beside it wasn't sought. This Si has no valence electron left to give once the defect's charge is 0, so at +2 and +4 the further holes are on the host's atoms. Only the nearest neighbours are listed, so longer bonds may be left out.", "The remaining notes are on the crystal's structure and ground state.", "In a wide-gap oxide of Ti, V, Nb, Ta, Mo or W, the gap in r²SCAN is typically 0 to 15% below the measured edge of absorption, by our tests."], "caution": "Some of these results are doubtful; see the notes after them.", "structure": {"cell": {"a": 5.735, "c": 14.245}, "sites": [["Pb", "3a", 0, 0, 0], ["Pb", "3a", 0, 0, 0.4975], ["Zr", "3a", 0, 0, 0.7296], ["Ti", "3a", 0, 0, 0.2297], ["O", "9b", 0.1667, 0.8333, 0.2936], ["O", "9b", 0.1768, 0.8232, 0.7987]], "relaxed_in": "r²SCAN", "starting_structure": "a calculated one from the Materials Project"}, "values": {"stable_charges": null, "transition_levels": null}, "ground_state": {"method": "r²SCAN", "program": "our DFT code", "energy_above_hull_meV_per_atom": 31, "magnetic_order": "none"}, "notes_on_the_results": {"notes": ["The defect's levels aren't settled, since at a charge of +4 the whole cell rearranged. Started from the same rearrangement, the perfect supercell gains nothing that matters in PBEsol, so the rearrangement is the defect's own, and reaches too far for this cell. The study goes on without counting those runs of the defect, so none of the numbers below is settled.", "VASP then relaxed the perfect cell and seven of the defect's structures in DD-RSH-CAM, on the same lattice. The perfect cell's atoms moved by up to 0.05 Å, which gained 0.11 eV, and the defect's structures were given the same moves beforehand. The valence-band top is the perfect cell's highest level, moved by r²SCAN's step from its k-point to the true top. The gap of 4.36 eV is DD-RSH-CAM's by our DFT code on r²SCAN's structure, less the 0.01 eV by which relaxing narrowed it at the cell's k-point. These values leave out spin–orbit coupling, which narrows the ground state's gap by 0.04 eV. DD-RSH-CAM's share of exact exchange falls from 100% at short range to 16% at long range, which is the inverse of the crystal's electronic permittivity, and is half way between at 0.3 Å. Where a band edge is made of d levels whose shell isn't full, DD-RSH-CAM's gap can be far too wide: by 1 to 3 eV in the monoxides from MnO to NiO (Liu et al., 2020, J. Phys.: Condens. Matter 32, 015502). In our tests it is 0.7 eV too wide in TiO₂, whose shell is empty, and in LiCoO₂, whose cobalt has no moment, it is 6.5 eV where HSE06 gives 4.2.", "As the Fermi level rises through the gap, the defect's charge goes from +4 to +3, then +2, then 0. (+4/+3) lies 0.50 eV above the valence-band top and 3.86 eV below the conduction-band bottom. (+3/+2) lies 0.62 eV above the valence-band top and 3.74 eV below the conduction-band bottom. (+2/0) lies 0.86 eV above the valence-band top and 3.50 eV below the conduction-band bottom. It takes more than one electron at once, but there the charge +1 lies 0.02 eV higher, so near that a negative U isn't shown.", "Counting from the valence-band top, the study from r²SCAN's energies, in HSE06's gap of 3.9 eV, has (+3/+1) at 0.18 eV; (+1/0) at 0.44 eV. That puts (+3/+1) 3.71 eV and (+1/0) 3.44 eV below HSE06's conduction-band bottom. That study's energy at a charge of +1 isn't plain r²SCAN's, whose self-interaction tends to spread a carrier. The trapped hole's energy is taken from its orbital, as calculated in the same structure without that carrier.", "At a charge of 0, it has 6 O at 1.78 to 1.93 Å, where Ti had 6 O at 1.87 to 2.11 Å. At a charge of +2, it has 6 O at 1.71 to 1.90 Å, where Ti had 6 O at 1.87 to 2.11 Å, and lies 0.4 Å off the site, and two O have formed a bond of 1.51 Å. At a charge of +3, with one unpaired electron and 91% of the atoms' spin on two O, it has 6 O at 1.65 to 1.92 Å, where Ti had 6 O at 1.87 to 2.11 Å, and lies 0.6 Å off the site, and one O atom has moved 0.9 Å towards the defect's site, and two O have formed a bond of 1.32 Å. At a charge of +4, it has 5 O at 1.66 to 1.85 Å, where Ti had 6 O at 1.87 to 2.11 Å (of which 1 O is now 2.40 Å away), and lies 0.4 Å off the site, and one O atom has moved 1.5 Å off its site, and two O have formed a bond of 1.44 Å.", "The defect's own relaxation in DD-RSH-CAM gained 0.34 eV at +4, 0.57 eV at +3, 0.10 eV at +2, 0.11 eV at +1 and 0.04 eV at 0. With self-interaction taken out, the study in r²SCAN traps a hole 0.44 eV from the valence-band top, at a charge of +1. Methods can differ by half an eV or more on such a carrier, even on one structure.", "At a charge of +2 the defect can capture an electron from the conduction-band bottom, which frees 3.48 eV. Its luminescence isn't settled, since its levels aren't, so these numbers are only for information. The atoms then move, by 10.4 amu^½ Å in mass-weighted distance, and give 2.80 eV to phonons, so the emission peaks at 0.68 eV. By the forces that set off that motion, the phonons' mean energy is 42 meV, and so the Huang–Rhys factor is 67. That makes the band 0.81 eV wide at half its height in the cold, and 0.99 eV at 300 K. The two states' parabolas cross 0.04 eV up, which is the classical barrier to capture without light. Any error in DD-RSH-CAM's gap passes into these energies. This capture is at the level (+2/+1), 0.88 eV above the valence-band top and 3.48 eV below the conduction-band bottom. That isn't among the levels above, since the state at a charge of +1 misses being stable by 0.02 eV where it comes nearest. In that state, with one unpaired electron and 77% of the atoms' spin on one O, it has 6 O at 1.76 to 1.99 Å, where Ti had 6 O at 1.87 to 2.11 Å, and lies 0.3 Å off the site.", "At a charge of +4 at least one starting structure didn't settle, or rearranged the whole cell, and is left out.", "These further numbers aren't settled. Another state at a charge of +4 isn't counted, since the whole cell rearranged before the hybrid's own relaxation. If it is counted, then by DD-RSH-CAM's own states, at +4, +3, +2, +1 and 0, (+4/+2) lies 0.78 eV above the valence-band top.", "No functional gave this defect settled charges or levels, so there are none to compare.", "The remaining notes are on the crystal's structure and ground state.", "Another structure of this formula, one from the Materials Project in space group P4mm, lies 10 meV per atom below the crystal."]}, "run_times": {"this_property": ["Our DFT code, r²SCAN DFPT permittivity and Born charges with their ground state (10 atoms, 4×4×4 k-mesh, further k-points of its own for the field's response): 16 s on 4 vCPUs (AMD EPYC).", "Our DFT code, RPA@r²SCAN dielectric matrix at one q-point with its ground state (10 atoms, 4 k-points, 1,214 empty bands, 150 eV screening cutoff): 10 s on 16 vCPUs (AMD EPYC).", "Our DFT code, DD-RSH-CAM single point (10 atoms, 50 k-points): 21 s on 16 vCPUs (AMD EPYC).", "Our DFT code, DD-RSH-CAM's screened stand-in single point with band energies (10 atoms, 50 k-points, bands at 3 k-points): 44 s on 16 vCPUs (AMD EPYC).", "Our DFT code, r²SCAN single point (10 atoms, 4×4×4 k-mesh): 6 s on 4 vCPUs (AMD EPYC).", "Our DFT code, HSE06 single point with band energies (10 atoms, 50 k-points, bands at 3 k-points): 34 s on 16 vCPUs (AMD EPYC).", "Our DFT code, r²SCAN single point with band energies (10 atoms, 5×5×5 k-mesh, bands at 4 k-points): 7 s on 4 vCPUs (AMD EPYC).", "Our DFT code, r²SCAN DFPT Γ-point phonons, permittivity and Born charges with their ground state (10 atoms, 4×4×4 k-mesh, further k-points of its own for the field's response): 17 s on 16 vCPUs (AMD EPYC).", "Our DFT code, r²SCAN DFPT Γ-point phonons with their ground state (10 atoms, 320 k-points): 36 s on 16 vCPUs (AMD EPYC).", "pydefect, finite-size charge corrections, 51 runs: 2 to 7 s each on 4 vCPUs, summing to 2.2 min.", "Its runs, timed or not, include those on the perfect crystal, and the semilocal search for the defect's structures."]}}